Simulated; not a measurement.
{"formula": "Nb3Fe8Al", "space_group": "R3m", "property": "Bader charges", "method": {"name": "r²SCAN, with Bader's analysis of the density", "program": "our DFT code", "known_error": "In our tests on over 100 crystals, our DFT code's and VASP's mean charges of an element differed by 0.01 e in the median, and by about 0.3 e at most, in perchlorates, where our DFT code's match a calculation with all the electrons."}, "notes": ["Sites are numbered by element in the order of the structure's list, and are given only where an element's atoms differ by 0.05 e or more.", "A Bader charge is not an oxidation state: in a salt it's usually smaller, and in an alloy it also counts how the atoms share the space.", "Our own script averages the atoms' charges, and gives any maximum of the density on a bond between two like atoms of a non-metal or metalloid to those atoms.", "Electrons between the atoms, as in an electride, count as an atom's unless the density has a maximum there.", "The remaining notes are on the crystal's structure and ground state.", "r²SCAN puts the magnetic metals Cr, Fe and Co too low in energy beside many of their compounds, so one that has been made can seem unstable, most of all where that element is among its competing phases.", "r²SCAN can give a metal moments that are too large, or that the real one lacks, and can choose the wrong order."], "values": {"mean_charges_e": {"Nb": 0.88, "Fe": -0.45, "Al": 0.93}, "charges_of_unlike_sites_e": {"Fe1": -0.5, "Fe2": -0.4, "Fe3": -0.44, "Fe4": -0.45}, "mean_basin_volumes_Å3": {"Nb": 14.8, "Fe": 13.1, "Al": 10.8}}, "structure": {"cell": {"a": 4.831, "c": 23.722}, "sites": [["Nb", "3a", 0, 0, 0], ["Nb", "3a", 0, 0, 0.1268], ["Nb", "3a", 0, 0, 0.5043], ["Fe", "3a", 0, 0, 0.3144], ["Fe", "3a", 0, 0, 0.8145], ["Fe", "9b", 0.167, 0.833, 0.3972], ["Fe", "9b", 0.1671, 0.8329, 0.8984], ["Al", "3a", 0, 0, 0.6277]], "relaxed_in": "r²SCAN", "starting_structure": "a calculated one from the Alexandria database"}, "ground_state": {"method": "r²SCAN", "program": "our DFT code", "energy_above_hull_meV_per_atom": 29, "magnetic_order": "ferrimagnetic"}, "run_times": {"this_property": ["Our DFT code, r²SCAN single point with Bader charges (12 atoms, 784 k-points, spin-polarised): 54 s on 16 vCPUs (AMD EPYC)."]}}